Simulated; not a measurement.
{"formula": "CaCuF4", "space_group": "Pnc2", "property": "magnetic ordering temperature, exchange couplings and magnons", "method": {"name": "r²SCAN+U (U = 3 eV on Cu) fit to collinear orders' energies, with a classical Monte Carlo", "program": "The DFT code and UppASD 6.0.2", "known_error": "Our tests had too few crystals with such spins to give its error."}, "notes": ["These values belong to the calculated collinear order, which may well not be the real one, and another order would have others.", "The couplings are from the energies of collinear orders, with the relaxed crystal held. 18 runs were made, in cells of up to 24 atoms. The k-meshes have 27 to 54 points.", "The Curie–Weiss temperature is much rougher than an ordering temperature, and can have the wrong sign where couplings compete.", "With the same couplings, quantum spins S would have mean-field and Curie–Weiss temperatures (S + 1)/S times as large as these classical ones.", "With a U the couplings and magnons may still be too strong. Classical spins order too low, which can hide that in the temperature.", "The remaining notes are on the crystal's structure and ground state.", "In our tests on five chlorides and bromides, the gap in r²SCAN with a U was up to 1.5 eV too narrow. We have tested no fluoride, whose gap may be several eV too narrow.", "r²SCAN+U can choose the wrong magnetic order, or give one to a crystal that really has none."], "caution": "Some of these results are doubtful; see the notes after them.", "structure": {"cell": {"a": 5.19, "b": 5.398, "c": 5.344}, "sites": [["Ca", "2a", 0, 0, 0], ["Cu", "2b", 0.5, 0, 0.4113], ["F", "4c", 0.2027, 0.178, 0.3463], ["F", "4c", 0.3007, 0.7191, 0.1819]], "relaxed_in": "r²SCAN+U (U = 3 eV on Cu)", "starting_structure": "a calculated one from the Alexandria database"}, "values": {"curie_temperature_K": null}, "ground_state": {"method": "r²SCAN+U", "program": "dft", "energy_above_hull_meV_per_atom": 73, "magnetic_order": "ferromagnetic", "kind_of_order_is_decided_in_this_method": false}, "notes_on_the_results": {"notes": ["Without a U, this fit gave KCuF₃ five times its measured temperature, so with spins on Cu none of the figures below is given as a value.", "They are fitted to E = −Σ J e·e over pairs of unit vectors, so a positive J favours parallel spins. There are 7 couplings, out to 7.5 Å, which take in those of longer bonds. The fit has no separate term for 2 bonds within that reach, the shortest at 6.43 Å, so their couplings are either missing or taken in by others. The fit misses the energies by 0.00 meV per spin, where those energies span 0.69 meV per spin. The spins are Cu 1.0 μB, by the orders' net moments. One of the orders lies 0.12 meV per spin below the calculated order.", "The chief couplings in meV, each with the first atom's number of such neighbours: Cu–Cu +0.15 (4 at 3.80 Å), −0.01 (2 at 5.19 Å), −0.03 (2 at 5.34 Å), 0.00 (2 at 5.40 Å), −0.02 (4 at 6.43 Å), 0.00 (4 at 7.45 Å), 0.00 (2 at 7.49 Å).", "All of one atom's couplings add up to: Cu +0.40 meV.", "Cooled in UppASD, the model ends in another collinear order, 0.12 meV per spin below this order. That gain is 38.0% of the cooled state's energy. In that state the Cu–Cu pairs at 5.19 Å that are parallel in this order have a mean cosine of −1.00, and the Cu–Cu pairs at 6.43 Å that are parallel in this order have a mean cosine of −1.00.", "In a classical Monte Carlo (UppASD) the cooled state orders at 1.7 K, against 2.5 K in mean field. That state isn't the collinear order that was calculated. The Curie–Weiss temperature is +1.5 K for these classical spins.", "The remaining notes are on the crystal's structure and ground state.", "The crystal's relaxation moved far from the starting structure.", "The crystal lies 73 meV per atom above another structure of this formula, a measured one (COD 1534090) in space group I4/mcm.", "The magnetic order is undecided, since the lowest states are too close to rank with confidence.", "The gap depends on the order: in r²SCAN+U and on the same k-points, another state, with opposed spins and no net moment, has a gap that is 0.05 eV wider."]}, "run_times": {"this_property": ["r²SCAN+U single point, 3 runs (24 atoms, 45 k-points, spin-polarised): 13 to 14 s each on 16 vCPUs (Intel Xeon), summing to 40 s.", "r²SCAN+U single point, 15 runs (spin-polarised): from 19 s (12 atoms, 54 k-points) to 51 s (24 atoms, 36 k-points) on 4 vCPUs (Intel Xeon), summing to 9.2 min.", "UppASD, classical Heisenberg Monte Carlo temperature scan with the model's ground state (2 spins and 20 couplings per cell, supercells of some thousands of spins): 26 s on 16 vCPUs (Intel Xeon).", "Together these used 54 vCPU-minutes."]}}